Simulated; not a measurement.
{"formula": "Zn2Mn(PO4)2", "space_group": "P2_1/c", "property": "orbital make-up of the electronic states", "method": {"name": "r²SCAN+U (U = 1.7 eV on Mn), with Löwdin's projections of the states", "program": "our DFT code", "known_error": "In our tests on eleven compounds of Cr to Ni, VASP's U, which acts on other orbitals than our DFT code's, gave the d states 1 to 9 points more of the valence edge, in one made the lowest empty state another band's, and moved the d states' centre up by up to 0.4 eV and the anion's p down by up to 0.6 in the five where those were compared, while another choice of orbitals often changes a share by 10 to 60% of itself."}, "notes": ["Our DFT code projects the states on free atoms' orbitals, made orthogonal by Löwdin's method, and our own script averages over energy, so counts and shares are approximate.", "A shell's centre is the mean energy of the middle 80% of its filled states, over all its element's atoms, and its marks are the means around their 10% and 90% points. Its count includes its share of the bonds, so a formally empty shell has one too.", "What a shell has below the lowest energy that is counted, as in the 2s bands of N, O and F, is left out, so its count can be short.", "In our tests against measurement (in arXiv:1505.05245 and arXiv:2007.11150), r²SCAN put the d states of Zn and Cd 1.6 to 3.2 eV too high.", "Energies are from the valence-band top, and states are counted down to −12 eV, or −17 for Zn 3d. A shell may have gaps between its marks, so its centre is a mean and needn't be a level. Weight in a distant band can pull a mark far out, and the centre too.", "The U lowers the filled states of the shell that it acts on and raises the empty ones, so these figures depend on its size.", "The shares of the highest filled and the lowest empty state are means over any states that are degenerate with them. Those within 0.3 eV can differ, since a flatter band nearby can outweigh that state.", "The remaining notes are on the crystal's structure and ground state.", "In our tests on oxides of divalent Mn or Ni, the gap in r²SCAN with a U was mostly too narrow, by up to 1.8 eV.", "r²SCAN+U can choose the wrong magnetic order, or give one to a crystal that really has none."], "caution": "Some of these results are doubtful; see the notes after them.", "values": {"filled_shells": {"Zn 3d": {"electrons_per_atom": 9.9, "centre_eV": -5.28, "lower_mark_eV": -6.8, "upper_mark_eV": -3.3}, "Mn 3d": {"electrons_per_atom": 5.2, "centre_eV": -2.0, "lower_mark_eV": -4.8, "upper_mark_eV": -0.2}, "P 3p": {"electrons_per_atom": 1.0, "centre_eV": -6.34, "lower_mark_eV": -7.6, "upper_mark_eV": -3.5}, "O 2p": {"electrons_per_atom": 5.2, "centre_eV": -4.2, "lower_mark_eV": -7.8, "upper_mark_eV": -1.7}}, "shares_within_0.3_eV_of_the_valence_band_top_percent": {"Mn 3d": 57, "O 2p": 36, "P 3p": 1, "the rest": 6}, "shares_within_0.3_eV_of_the_conduction_band_bottom_percent": {"O 2p": 4, "Mn 3d": 1, "the rest": 95}, "shares_of_the_highest_filled_state_percent": {"Mn 3d": 56, "O 2p": 38, "P 3p": 1, "Zn 3d": 1, "the rest": 5}, "shares_of_the_lowest_empty_state_percent": {"O 2p": 2, "Mn 3d": 1, "the rest": 97}}, "structure": {"cell": {"a": 5.058, "b": 8.61, "c": 8.758, "beta": 120.45}, "sites": [["Zn", "4e", 0.0442, 0.134, 0.6208], ["Mn", "2a", 0, 0, 0], ["P", "4e", 0.3342, 0.6949, 0.3011], ["O", "4e", 0.1759, 0.6433, 0.7461], ["O", "4e", 0.1804, 0.5835, 0.1396], ["O", "4e", 0.2886, 0.6365, 0.45], ["O", "4e", 0.3231, 0.2038, 0.1392]], "relaxed_in": "r²SCAN+U (U = 1.7 eV on Mn)", "starting_structure": "a guess, made by putting other elements into another crystal's structure, and relaxing or resizing it with learned potentials"}, "ground_state": {"method": "r²SCAN+U", "program": "our DFT code", "energy_above_hull_meV_per_atom": 0, "magnetic_order": "antiferromagnetic"}, "notes_on_the_results": {"notes": ["The rest of the states lies in shells that aren't named, such as most elements' outer s, or in no orbital, as between the atoms. At the conduction-band bottom it is so large that the named shells are a poor description. Most metals' empty p shells aren't projected on, so their neighbours' counts and shares take in part of that weight."]}, "run_times": {"this_property": ["Our DFT code, r²SCAN+U single point with density of states (26 atoms, 60 k-points, 616-point k-mesh for the density of states, spin-polarised): 5.7 min on 16 vCPUs (AMD EPYC)."]}}